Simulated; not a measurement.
{"formula": "Y6Pd13Al4", "space_group": "Im-3m", "property": "relaxed structure and formation energy", "method": {"name": "r²SCAN", "program": "dft", "known_error": "On alloys and other crystals with few anions or none in our tests, it missed measured formation enthalpies by 0.05 eV per atom and volumes by 1.5% on average. Its competing phases and elements may have used any of our builds. Put on one zero, their energies agreed within 0.13 meV per atom in nine of ten, but about one magnetic run in fifty ended in another state."}, "notes": ["A learned potential took the relaxation's first steps, and DFT finished it. No distortion of lower symmetry was looked for, except any that an order of spins or orbitals brings, so the crystal may be unstable against one.", "The hull is built from a list of measured and predicted phases of these elements, in the same method. Most of those were relaxed by a learned potential and then loosely by DFT, which in a few left the potential's cell as it was.", "In our tests the cohesive energies of 22 transition metals missed by 0.4 eV per atom on average, and a compound carries its elements' errors in proportion.", "The states at the Fermi level are averaged over about 0.1 eV.", "A label such as Pd1 counts that element's sites, in the structure's order.", "The formation energy is relative to hcp Y (ferromagnetic in r²SCAN, unlike the real metal; the moments lower that metal by about 40 meV per Y atom), fcc Pd (ferromagnetic in r²SCAN, unlike the real metal; the moments lower that metal by about 10 meV per Pd atom) and fcc Al.", "Our list of phases has no other structure of this formula, so none was compared."], "values": {"formation_energy_eV_per_atom": -0.953, "energy_above_hull_meV_per_atom": 0, "cohesive_energy_eV_per_atom": 4.97, "band_gap_eV": 0.0, "states_at_fermi_level_per_eV_per_atom": 0.35, "unenhanced_sommerfeld_coefficient_mJ_per_K2_per_mol_of_atoms": 0.83, "density_g_per_cm3": 7.9, "volume_Å3_per_atom": 18.51, "magnetic_order": "none", "dimensions_of_bonding": 3, "is_polar": false, "nearest_neighbours_Å": {"Pd–Al": 2.57, "Y–Pd": 2.85}, "neighbours": {"Y": "9 Pd (1 at 2.85, 4 at 3.02 and 4 at 3.08 Å)", "Pd1": "6 Y at 2.85 Å [octahedron]", "Pd2": "2 Al at 2.57 Å, 4 Pd at 2.74 Å and 4 Y (2 at 3.02 and 2 at 3.08 Å)", "Al": "6 Pd at 2.57 Å"}, "shortest_distances_of_other_pairs_Å": {"Y–Al": 3.39, "Y–Y": 3.78}, "lowest_mixture_of_other_formulas": [{"formula": "YPd2Al", "space_group": "P6_3/mmc", "share_of_atoms": 0.628, "formation_energy_eV_per_atom": -0.962, "structure_is_from": "the Materials Project"}, {"formula": "Y4Pd12Al", "space_group": "Im-3m", "share_of_atoms": 0.287, "formation_energy_eV_per_atom": -0.935, "structure_is_by_analogy": true}, {"formula": "Y3Pd4", "space_group": "R-3", "share_of_atoms": 0.085, "formation_energy_eV_per_atom": -0.933, "structure_is_from": "the Materials Project"}], "energy_above_that_mixture_meV_per_atom": -1}, "structure": {"cell": {"a": 9.478}, "sites": [["Y", "12e", 0.3007, 0, 0], ["Pd", "2a", 0, 0, 0], ["Pd", "24h", 0, 0.3241, 0.3241], ["Al", "8c", 0.25, 0.25, 0.25]], "relaxed_in": "r²SCAN", "before_relaxation": {"source": "a guess, made by putting other elements into another crystal's structure, and relaxing or resizing it with learned potentials", "space_group": "Im-3m", "cell": {"a": 9.492}, "sites": [["Y", "12e", 0.3034, 0, 0], ["Pd", "2a", 0, 0, 0], ["Pd", "24h", 0, 0.3219, 0.3219], ["Al", "8c", 0.25, 0.25, 0.25]]}}, "notes_on_the_results": {"notes": ["The relaxed crystal is itself among the listed phases, one built by analogy with a form of Y₆Pt₁₃Al₄.", "No lower state came from starting with parallel spins."]}, "run_times": {"relaxation_and_ground_state": ["The learned potential PET-MAD, first guess at the structure, which DFT may not use (23 atoms): 10 s on 4 vCPUs (Intel Xeon).", "r²SCAN single point, 3 runs (23 atoms): from 10 s (5×5×5 k-mesh, light settings) to 41 s (6×6×6 k-mesh) on 4 vCPUs (Intel Xeon), summing to 64 s.", "r²SCAN single point, 2 runs (23 atoms, 5×5×5 k-mesh, spin-polarised, light settings): 10 s each on 16 vCPUs (Intel Xeon).", "r²SCAN relaxation (23 atoms, 5×5×5 k-mesh, 6 steps): 13 s on 16 vCPUs (Intel Xeon).", "r²SCAN single point with band energies (23 atoms, 5×5×5 k-mesh, bands at 29 k-points): 6 s on 16 vCPUs (AMD EPYC).", "Together these used 15 vCPU-minutes."]}}